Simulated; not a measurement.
{"material": "amorphous SiO₂/largely crystalline HfO₂ with an oxide layer of 50% Al and 50% Ti, at 3.6×10¹⁴ cations/cm²", "family": "thinner and thicker dipole layers between amorphous silica and largely crystalline hafnia", "design": {"dopant": "Al", "codopant": "Ti", "share": 50, "cations": 4}, "added_cations_1e14_per_cm2": {"Al": 1.81, "Ti": 1.81}, "method": "Learned potentials made this structure. NEP89 quenched the two films, and PET-MAD relaxed them, and then, with every mass set to 25 u, melted the middle of the stack at 5000 K, held it at 3200 K for 4.5 ps, cooled it to 1400 K in 9 ps and then to 100 K, and relaxed it. r²SCAN at 500 eV (PAW, Γ point, dipole correction) then relaxed it for up to 12 steps, towards 0.12 eV/Å. Atoms tagged 0 stayed where the potentials put them, and those tagged 2 moved as one body. The undoped stacks' and crystalline oxides' values were calculated beforehand in the DFT code, with the same PAW files. A threshold shift is the vacuum step of a blank, which is the same stack with a layer of HfO₂, less this stack's. The blank's layer has as many cations as this one. What HSE06 adds to the blank is taken from a blank with eight. No cell was tested for whether bonds still join the silica to the hafnia.", "check_against_measurements": "At this dose the method failed its check. With La, Al and Y, mean shifts from the blank were 0.165 V off, where predicting no shift gives 0.166, though the three came out in the measured order. From the stack with no layer, which wasn't the check's zero, they were 0.05 V off. The measured values were interpolated or scaled from other doses, and the other elements and quantities are unchecked at this one. Measured with Al alone, in other stacks: +40 mV for each 10¹⁴/cm² (Suarez-Segovia et al., IEEE Electron Device Letters), and +0.12 V for 0.56 nm of its oxide (Zheng et al., IEEE Transactions on Electron Devices, 2022). Measured with Ti alone, in other stacks: about +0.25 V for 1 nm of its oxide (Maeng et al., Applied Physics Letters 96, 082905, 2010).", "limits": "There is no silicon channel, gate metal or fixed charge, and the layer was put at the interface by hand. The potentials have no explicit long-range electrostatics. PET-MAD's energies favour large dipoles more than r²SCAN's do, so it probably exaggerates differences between layers. The slab's free faces can set its gap. The melt's height is fixed by an assumed volume for each oxide, which the added thickness mostly repeats.", "note": "This is one small glass. Its step scatters from glass to glass by 0.6 to 1.2 V, depending on the layer, so only the mean of many is a prediction. A state's shares are as the DFT code divides it among the atoms, and another division would give other shares.", "zero_of_the_shifts": "The blank only adds HfO₂ to HfO₂, which should shift nothing, yet its vacuum step lies 0.21 ± 0.05 V from that of the stack with no layer, for an unknown cause. So the zero of these shifts is unsure by about that much, and those from the blank were mostly more negative than the measured ones.", "threshold_shift_of_all_cells_V": {"mean": 0.027, "standard_error": 0.071, "cells": 127, "mean_from_the_stack_with_no_layer": 0.244}, "r2SCAN": {"vacuum_step_hafnia_less_silica_eV": -1.334, "slab_gap_eV": 2.644, "highest_filled_state_shares": {"Si": 0.0, "O": 0.95, "Hf": 0.05, "Ti": 0.0, "Al": 0.0}, "lowest_empty_state_shares": {"Si": 0.01, "O": 0.19, "Hf": 0.02, "Ti": 0.78, "Al": 0.0}, "threshold_shift_V": 0.182, "largest_force_left_eV_per_angstrom": 0.095, "dopants": {"Al": {"effective_coordination_number": 3.89, "oxygen_bond_angstrom": 1.75, "share_of_its_oxygens_on_Si": 0.75, "share_of_its_oxygens_on_Hf": 0.38}, "Ti": {"effective_coordination_number": 3.97, "oxygen_bond_angstrom": 1.829, "share_of_its_oxygens_on_Si": 0.75, "share_of_its_oxygens_on_Hf": 0.38}}, "Si_O_Si_bridges": 40, "oxygens_on_one_Si": 16, "O_O_bonds": 0}, "structure_from_the_learned_potentials": {"cell_angstrom": [10.5, 10.5, 28.0], "elements": "Si O O O O Si O Si O O O O O O O O Si O O O O Si Si O Si Si Si Si O O O O O O O O O Si O O O Si Si O O O Si O Si Si Si Si O O Si O O O O O O O Si Si O O Si Si O Si O O Hf O O O Hf O O Hf O Hf Hf Hf O O O Hf Hf Hf O O O O O O O O O O O Hf O Hf Hf O O O Hf Hf O Hf O Hf O O O O O Hf Hf O O O O O Hf O O O O Hf Hf O Hf O O O O O O O Hf Hf O O Ti O O O O Al O Al Ti", "tags": "11111001100110100000000001110111011111111100100110011011011010110000000121211111112121121212121212212222112111111121222221222111221221112222122211111111111", "positions_angstrom": [[2.607, 9.624, 11.065], [5.729, 3.44, 10.638], [8.474, 8.23, 13.174], [2.713, 7.993, 11.06], [4.013, 10.318, 10.593], [8.188, 0.898, 6.953], [1.486, 5.811, 5.304], [1.406, 5.737, 13.847], [7.619, 3.492, 12.674], [5.612, 6.841, 7.3], [10.018, 4.666, 8.563], [10.12, 0.618, 12.044], [6.312, 7.926, 17.067], [2.063, 1.444, 7.924], [8.907, 9.514, 10.389], [3.98, 1.221, 5.975], [5.26, 0.381, 6.546], [0.76, 6.857, 7.619], [5.217, 0.581, 8.146], [10.128, 4.132, 6.057], [8.543, 2.496, 7.279], [6.962, 6.324, 8.099], [1.515, 7.2, 6.213], [6.756, 0.891, 6.141], [4.861, 9.972, 9.255], [2.638, 6.356, 10.978], [9.286, 0.604, 10.66], [6.691, 0.493, 14.561], [9.312, 0.175, 5.978], [2.29, 6.579, 15.03], [6.162, 5.599, 12.039], [4.042, 5.672, 10.533], [3.102, 7.544, 6.427], [0.098, 6.678, 13.718], [5.03, 6.747, 14.878], [1.102, 1.628, 14.028], [6.275, 9.416, 9.858], [0.748, 0.302, 13.21], [1.579, 10.216, 9.997], [10.225, 1.392, 9.549], [6.44, 5.584, 9.416], [4.995, 2.648, 14.241], [1.259, 4.335, 6.017], [4.125, 8.691, 8.562], [1.542, 5.836, 9.898], [7.865, 5.227, 7.233], [2.407, 1.551, 6.294], [8.811, 5.868, 11.872], [7.573, 5.107, 12.654], [0.943, 5.465, 8.44], [9.067, 4.085, 7.312], [7.76, 9.172, 9.266], [5.22, 1.939, 12.827], [0.387, 9.993, 7.843], [9.071, 6.774, 13.241], [7.831, 10.125, 15.401], [1.448, 0.438, 5.598], [2.089, 10.133, 12.519], [4.972, 4.245, 14.259], [7.754, 7.709, 8.532], [1.124, 4.276, 14.379], [8.077, 10.421, 8.298], [5.535, 5.064, 10.638], [5.115, 5.252, 15.513], [0.643, 8.482, 5.66], [5.111, 9.277, 6.221], [0.287, 9.986, 6.22], [4.492, 8.036, 7.105], [2.027, 2.975, 5.56], [0.948, 0.635, 8.844], [1.867, 4.512, 7.52], [7.92, 1.467, 10.676], [8.458, 9.713, 21.158], [7.52, 0.488, 13.175], [4.578, 9.706, 22.644], [6.987, 1.003, 17.448], [10.306, 1.244, 18.499], [2.796, 9.568, 15.264], [9.615, 2.167, 16.519], [2.12, 6.17, 17.31], [3.657, 7.827, 16.949], [4.912, 7.938, 18.622], [0.624, 0.952, 22.255], [2.234, 9.765, 17.439], [7.343, 0.964, 20.874], [8.712, 6.285, 19.078], [8.734, 9.703, 18.957], [5.875, 0.959, 22.268], [7.58, 6.29, 17.416], [3.216, 6.197, 21.164], [3.37, 9.422, 19.058], [1.769, 9.699, 22.682], [5.987, 6.083, 18.726], [4.578, 6.201, 22.645], [3.392, 6.178, 18.975], [1.77, 6.196, 22.682], [6.482, 4.829, 16.298], [7.023, 6.213, 22.696], [1.773, 2.698, 22.681], [7.994, 5.796, 14.098], [4.628, 4.456, 20.68], [0.626, 7.95, 22.259], [4.624, 0.954, 20.683], [0.625, 4.449, 22.258], [0.931, 2.68, 15.677], [1.4, 1.092, 16.955], [4.581, 2.708, 22.637], [6.087, 3.075, 18.287], [7.687, 2.923, 17.016], [10.172, 8.028, 18.579], [1.178, 4.398, 17.012], [5.186, 1.15, 18.606], [6.39, 2.078, 15.105], [10.224, 4.422, 18.595], [9.871, 0.964, 20.671], [3.72, 2.69, 19.036], [9.875, 7.958, 20.675], [4.628, 7.949, 20.686], [9.828, 9.713, 22.629], [5.875, 4.459, 22.27], [8.461, 6.212, 21.164], [1.176, 7.998, 17.144], [7.346, 7.961, 20.878], [7.024, 2.71, 22.69], [7.021, 9.71, 22.687], [0.691, 9.875, 18.746], [4.666, 4.444, 18.601], [5.951, 9.682, 18.844], [2.097, 0.949, 20.867], [9.829, 6.207, 22.637], [8.691, 2.7, 18.897], [8.459, 2.713, 21.159], [3.214, 9.7, 21.165], [0.775, 2.771, 19.048], [7.476, 9.536, 17.41], [0.72, 6.196, 18.791], [9.873, 4.461, 20.674], [2.102, 7.948, 20.874], [7.346, 4.466, 20.879], [2.098, 4.449, 20.868], [8.845, 7.907, 17.045], [9.831, 2.709, 22.631], [5.877, 7.956, 22.272], [3.214, 2.701, 21.16], [3.67, 2.104, 14.968], [4.073, 0.471, 17.116], [6.683, 2.292, 11.705], [8.82, 4.649, 17.105], [3.956, 5.008, 16.676], [5.296, 10.202, 14.665], [2.268, 5.838, 12.475], [8.76, 9.777, 13.815], [10.435, 9.843, 14.202], [3.886, 0.436, 15.376], [3.601, 7.87, 15.158]]}, "structure_after_r2SCAN": {"cell_angstrom": [10.5, 10.5, 28.0], "elements": "Si O O O O Si O Si O O O O O O O O Si O O O O Si Si O Si Si Si Si O O O O O O O O O Si O O O Si Si O O O Si O Si Si Si Si O O Si O O O O O O O Si Si O O Si Si O Si O O Hf O O O Hf O O Hf O Hf Hf Hf O O O Hf Hf Hf O O O O O O O O O O O Hf O Hf Hf O O O Hf Hf O Hf O Hf O O O O O Hf Hf O O O O O Hf O O O O Hf Hf O Hf O O O O O O O Hf Hf O O Ti O O O O Al O Al Ti", "tags": "11111001100110100000000001110111011111111100100110011011011010110000000121211111112121121212121212212222112111111121222221222111221221112222122211111111111", "positions_angstrom": [[2.611, 9.638, 11.066], [5.74, 3.482, 10.678], [8.461, 8.32, 13.286], [2.698, 8.007, 11.061], [4.018, 10.328, 10.593], [8.188, 0.898, 6.953], [1.486, 5.811, 5.304], [1.373, 5.786, 13.902], [7.701, 3.583, 12.627], [5.612, 6.841, 7.3], [10.018, 4.666, 8.563], [10.165, 0.655, 12.048], [6.321, 7.994, 17.15], [2.063, 1.444, 7.924], [8.911, 9.524, 10.398], [3.98, 1.221, 5.975], [5.26, 0.381, 6.546], [0.76, 6.857, 7.619], [5.217, 0.581, 8.146], [10.128, 4.132, 6.057], [8.543, 2.496, 7.279], [6.962, 6.324, 8.099], [1.515, 7.2, 6.213], [6.756, 0.891, 6.141], [4.861, 9.972, 9.255], [2.608, 6.372, 11.004], [9.3, 0.612, 10.68], [6.782, 0.605, 14.653], [9.312, 0.175, 5.978], [2.29, 6.601, 15.076], [6.19, 5.668, 12.032], [4.022, 5.679, 10.604], [3.102, 7.544, 6.427], [0.069, 6.737, 13.828], [5.039, 6.831, 14.94], [1.148, 1.676, 14.056], [6.276, 9.416, 9.856], [0.793, 0.355, 13.219], [1.585, 10.221, 9.995], [10.222, 1.391, 9.546], [6.414, 5.604, 9.417], [5.057, 2.725, 14.31], [1.259, 4.335, 6.017], [4.125, 8.691, 8.562], [1.546, 5.831, 9.9], [7.865, 5.227, 7.233], [2.407, 1.551, 6.294], [8.835, 6.01, 11.904], [7.607, 5.195, 12.642], [0.943, 5.465, 8.44], [9.067, 4.085, 7.312], [7.766, 9.175, 9.271], [5.3, 2.026, 12.898], [0.387, 9.993, 7.843], [9.06, 6.865, 13.31], [7.911, 10.224, 15.497], [1.448, 0.438, 5.598], [2.12, 10.167, 12.521], [5.008, 4.324, 14.321], [7.754, 7.709, 8.532], [1.092, 4.324, 14.432], [8.077, 10.421, 8.298], [5.529, 5.102, 10.661], [5.137, 5.332, 15.578], [0.643, 8.482, 5.66], [5.111, 9.277, 6.221], [0.287, 9.986, 6.22], [4.492, 8.036, 7.105], [2.027, 2.975, 5.56], [0.948, 0.635, 8.844], [1.867, 4.512, 7.52], [7.928, 1.468, 10.711], [8.501, 9.772, 21.227], [7.624, 0.604, 13.278], [4.62, 9.765, 22.713], [6.993, 1.07, 17.518], [10.348, 1.291, 18.566], [2.864, 9.631, 15.297], [9.644, 2.228, 16.585], [2.138, 6.212, 17.378], [3.662, 7.88, 17.005], [4.931, 8.007, 18.691], [0.666, 1.01, 22.324], [2.263, 9.812, 17.496], [7.386, 1.023, 20.944], [8.751, 6.362, 19.153], [8.773, 9.774, 19.021], [5.918, 1.018, 22.338], [7.6, 6.357, 17.512], [3.258, 6.256, 21.233], [3.397, 9.474, 19.118], [1.811, 9.758, 22.752], [6.019, 6.156, 18.823], [4.62, 6.259, 22.715], [3.421, 6.234, 19.04], [1.813, 6.255, 22.752], [6.496, 4.922, 16.376], [7.066, 6.271, 22.766], [1.816, 2.756, 22.751], [7.977, 5.854, 14.111], [4.67, 4.515, 20.75], [0.669, 8.008, 22.328], [4.667, 1.013, 20.752], [0.668, 4.508, 22.327], [0.954, 2.717, 15.724], [1.434, 1.135, 16.998], [4.624, 2.767, 22.707], [6.146, 3.152, 18.392], [7.72, 2.983, 17.099], [10.2, 8.081, 18.642], [1.2, 4.436, 17.072], [5.221, 1.218, 18.681], [6.468, 2.195, 15.18], [10.268, 4.46, 18.665], [9.913, 1.022, 20.74], [3.77, 2.757, 19.097], [9.918, 8.017, 20.745], [4.671, 8.007, 20.755], [9.871, 9.771, 22.698], [5.917, 4.518, 22.34], [8.504, 6.271, 21.233], [1.192, 8.047, 17.202], [7.389, 8.019, 20.947], [7.066, 2.769, 22.76], [7.063, 9.769, 22.757], [0.736, 9.925, 18.813], [4.717, 4.512, 18.67], [5.984, 9.749, 18.93], [2.14, 1.008, 20.936], [9.872, 6.266, 22.706], [8.742, 2.745, 18.971], [8.502, 2.772, 21.229], [3.256, 9.759, 21.234], [0.823, 2.811, 19.117], [7.493, 9.602, 17.493], [0.751, 6.244, 18.856], [9.915, 4.52, 20.744], [2.144, 8.006, 20.943], [7.388, 4.525, 20.949], [2.14, 4.507, 20.938], [8.86, 7.969, 17.123], [9.874, 2.768, 22.7], [5.919, 8.015, 22.342], [3.256, 2.759, 21.229], [3.739, 2.165, 15.041], [4.115, 0.518, 17.187], [6.726, 2.359, 11.73], [8.832, 4.709, 17.207], [3.982, 5.079, 16.738], [5.394, 10.315, 14.758], [2.193, 5.891, 12.503], [8.814, 9.856, 13.912], [10.5, 9.892, 14.225], [3.957, 0.495, 15.448], [3.586, 7.907, 15.216]]}, "run_times": ["melt and quench of 2 cells with the learned potential PET-MAD, 64 runs (155 atoms): 1,878 to 4,129 s each on 4 vCPUs (AMD EPYC, Intel Xeon).", "r²SCAN relaxation, 128 runs (155 atoms): 105 to 705 s each on 16 vCPUs (AMD EPYC, Intel Xeon).", "HSE06 single point, 4 runs (155 atoms): 358 to 824 s each on 16 vCPUs (AMD EPYC, Intel Xeon)."]}